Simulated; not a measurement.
{"formula": "CdSbP", "space_group": "C2", "property": "point defect", "of": {"defect": "Si on P's site"}, "method": {"name": "r²SCAN+rVV10 supercell at one k-point, searched from several starting structures in PBEsol, corrected for its size, and set against HSE06's band edges", "program": "VASP 6.6.1, with our DFT code for the band edges and the permittivity, and pydefect 0.10.1 for the correction", "known_error": "Twenty-four acceptors' levels were 0.26 eV from measured ones on average, and mostly too deep; formation energies were 0.5 eV off for Schottky and Frenkel pairs, nearly all in halides, and a like calculation of neutral oxygen vacancies was 0.8 eV off."}, "notes": ["Charges from +1 to −1 were calculated, in a supercell of 48 atoms whose images lie 11.5 Å apart. There, at one mean-value k-point, away from Γ, VASP relaxed eight defect structures with PBEsol, and then, with r²SCAN+rVV10, the best at each charge that the defect held. A relaxation stops, often at its first step in the second functional, once it is predicted to gain under 4 meV more in the first or 8 meV in the second, and that gain is counted. One that runs out of steps may have up to 50 meV left. The size correction (after Kumagai and Oba) uses a static permittivity of 19 to 24 by axis.", "Only the nearest neighbours are listed, so longer bonds may be left out."], "caution": "Some of these results are doubtful; see the notes after them.", "structure": {"cell": {"a": 4.75, "b": 11.494, "c": 6.212, "beta": 111.72}, "sites": [["Cd", "2a", 0, 0, 0], ["Cd", "2b", 0, 0.3053, 0.5], ["Sb", "4c", 0.0273, 0.6653, 0.7815], ["P", "4c", 0.1934, 0.358, 0.1681]], "relaxed_in": "r²SCAN+rVV10", "starting_structure": "a calculated one from the Alexandria database"}, "values": {"host_band_gap_eV": 0.71, "stable_charges": [0, -1], "transition_levels": [{"charges": "0/-1", "above_valence_band_eV": 0.01, "below_conduction_band_eV": 0.71, "kind": "shallow acceptor"}], "formation_energy_with_fermi_level_at_valence_band_top_eV": {"0": 1.69, "-1": 1.69}, "formation_energy_with_fermi_level_in_mid_gap_eV": 1.34, "growth_for_these_energies": {"favours_the_defect": "most", "chemical_potentials_from_elements_at_0_K_eV": {"Si": -0.58, "P": -0.18}, "in_equilibrium_with": ["the phases into which the crystal would decompose, in its place", "elemental Sb", "solid CdP₂ from the Materials Project", "solid CdSb from the Materials Project", "solid CdSiP₂ from the Materials Project"]}}, "ground_state": {"method": "r²SCAN+rVV10", "program": "our DFT code", "energy_above_hull_meV_per_atom": 64, "magnetic_order": "none"}, "repeats": [{"of": "the study of a defect", "report": ["With r²SCAN+rVV10, our DFT code recomputed the charge states that are stable or nearly so, on VASP's structures, with its own PAW files and elemental energies. The conditions of growth, the permittivity and HSE06's shift of the band edges weren't recomputed. Our DFT code's orbitals weren't examined, so VASP's runs decide which states count, and which of them move with a band edge. VASP's values are in brackets. Counting from the valence-band top, it has (0/−1) shallow, under 0.01 eV from the valence-band top by a hydrogen-like model (shallow, under 0.01 eV from the valence-band top by a hydrogen-like model). The defect's formation energy in mid-gap is 1.34 eV (1.34 eV). A shallow level comes from our DFT code's own mass, but the search for a deeper state wasn't repeated.", "VASP finds no donor level, and the states that our DFT code repeated give none. A shallow level is a hydrogen-like estimate from our DFT code's own mass, and the search for a deeper state wasn't repeated."], "run_times": {"this_calculation": ["Our DFT code, r²SCAN+rVV10 single point, 2 runs (48 atoms, 1 k-point): 33 s (charged cell) and 41 s on 4 vCPUs (Intel Xeon).", "pydefect, finite-size charge corrections: 3 s on 4 vCPUs (AMD EPYC).", "Our DFT code, r²SCAN+rVV10 single point with band energies, 2 runs (6 atoms, 180 k-points): 20 s (bands at 4 k-points) and 20 s (bands at 26 k-points) on 4 vCPUs (Intel Xeon).", "Together these used 7.8 vCPU-minutes."]}}], "notes_on_the_results": {"notes": ["Aligned by the mean electrostatic potential, HSE06's valence-band top lies 0.14 eV below r²SCAN+rVV10's, and its conduction-band bottom 0.13 eV above r²SCAN+rVV10's, whose gap is 0.45 eV with the supercell's settings. These values leave out spin–orbit coupling, which hardly changes the ground state's gap. Unless it is said below, a deep level stays put while those edges move, so its depth changes by that edge's shift.", "The level (0/−1) is shallow: no deeper state of its hole was found by a search that began in PBEsol, and a hydrogen-like model with a calculated band mass of 0.18 free-electron masses binds it by under 0.01 eV.", "At a charge of −1, it has 1 P at 2.27 Å, 2 Cd at 2.57 Å and 1 Sb at 2.60 Å, where P had 1 P at 2.21 Å, 1 Sb at 2.54 Å and 2 Cd at 2.62 to 2.65 Å.", "These energies put the crystal 64 meV per atom above its competing phases of other formulas, so it is taken as level with them, which narrows the chemical potentials' range or fixes them.", "No growth is in equilibrium with so unstable a crystal. Its own atoms' chemical potentials are on average 0.06 eV higher than those that are used, and one element's may be many times that, which would shift the formation energies, but not the levels.", "The remaining notes are on the crystal's structure and ground state.", "In r²SCAN+rVV10, a gap as narrow as this crystal's is often half the real one, or less."]}, "run_times": {"this_property": ["Our DFT code, r²SCAN single point, 2 runs (6 atoms): 9 s (60 k-points) and 45 s (240 k-points) on 4 vCPUs.", "Our DFT code, r²SCAN single point with band energies, 4 runs (6 atoms, 160 k-points): from 8 s (bands at 20 k-points) to 34 s (bands at 244 k-points) on 4 vCPUs (Intel Xeon), summing to 75 s.", "Our DFT code, HSE06 single point with band energies (6 atoms, 108 k-points, bands at 7 k-points): 2.8 min on 16 vCPUs (Intel Xeon).", "Our DFT code, r²SCAN single point with band energies (6 atoms, 180 k-points, bands at 4 k-points): 12 s on 4 vCPUs (Intel Xeon).", "Our DFT code, r²SCAN DFPT Γ-point phonons, permittivity and Born charges with their ground state (6 atoms, 160 k-points, 1,089-point k-mesh for the density and further k-points of its own for the field's response): 6.4 min on 16 vCPUs (Intel Xeon).", "pydefect, finite-size charge corrections, 7 runs: 2 s each on 4 vCPUs (Intel Xeon), summing to 14 s.", "Its runs, timed or not, include those on the perfect crystal, and any on an element, but not those behind its hull of competing phases."]}}